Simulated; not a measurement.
{"formula": "Ca2RhGa3", "space_group": "P6_3/mmc", "property": "Bader charges", "method": {"name": "r²SCAN, with Bader's analysis of the density", "program": "our DFT code", "known_error": "In our tests on over 100 crystals, our DFT code's and VASP's mean charges of an element differed by 0.01 e in the median, and by about 0.3 e at most, in perchlorates, where our DFT code's match a calculation with all the electrons."}, "notes": ["A Bader charge is not an oxidation state: in a salt it's usually smaller, and in an alloy it also counts how the atoms share the space.", "Our own script averages the atoms' charges, and gives any maximum of the density on a bond between two like atoms of a non-metal or metalloid to those atoms.", "Electrons between the atoms, as in an electride, count as an atom's unless the density has a maximum there."], "structure": {"cell": {"a": 5.495, "c": 8.709}, "sites": [["Ca", "4f", "1/3", "2/3", 0.054], ["Rh", "2a", 0, 0, 0], ["Ga", "6h", 0.8384, 0.6768, 0.25]], "relaxed_in": "r²SCAN", "starting_structure": "a calculated one from the Alexandria database"}, "values": {"mean_charges_e": {"Ca": 1.31, "Rh": -1.24, "Ga": -0.46}, "mean_basin_volumes_Å3": {"Ca": 13.7, "Rh": 24.1, "Ga": 20.8}}, "ground_state": {"method": "r²SCAN", "program": "our DFT code", "energy_above_hull_meV_per_atom": 1, "magnetic_order": "none"}, "run_times": {"this_property": ["Our DFT code, r²SCAN single point with Bader charges (12 atoms, 486 k-points): 28 s on 4 vCPUs (AMD EPYC)."]}}